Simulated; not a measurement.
{"series": "Capture at the levels of Ca_Hf–Sn_Hf in monoclinic HfO₂", "what_changes": "the charge", "about": "These values are gathered from the members' own records, and the series may have further members that aren't given here. A pair of members is compared in the methods that have both. The methods disagree on it if two put it in opposite orders, each by more than any stated margin, and it's otherwise too close to tell if one is within that margin. Signs are counted likewise. A percentage is null where the mean size is within the margin. Agreement between methods doesn't show that they're right.", "quantities": [{"quantity": "the level above the valence band, in eV", "methods_and_checks": ["DFT, in supercells of 120 to 224 sites, with the screened hybrid HSE06, r²SCAN with 1/ε∞ of exact exchange (DD-r²SCAN), the middle-range hybrid HISS and plain r²SCAN. Each has its own band edges and its own curves, along the line between the two charges' minima. A small v is a vacancy. HSE06's levels passed their lab check, missing 55 measured ones, mostly in Si, Ge and GaN, by 0.13 eV on average (10% of the gap), while HISS's and r²SCAN's failed it. HSE06's differences within a host missed by 0.14 eV, nearly their own mean size, its only three in oxides were about 0.4 eV too shallow, and no gate oxide or silicon nitride was checked."], "members": [{"member": "(-1/-2)", "note": "-1 is never the stable charge.", "HSE06": 1.13, "DD-r²SCAN": 1.57, "HISS": 1.57, "r²SCAN": 0.46}, {"member": "(-2/-3)", "note": "-3 is never the stable charge. Its own record has further notes.", "HSE06": 5.27, "DD-r²SCAN": 5.84, "HISS": 6.07, "r²SCAN": 4.47}], "agreement": {"margin": 0.03, "all methods": {"on_each_member's_sign": {"disagree": 0}, "on_each_pair's_order": {"disagree": 0}}, "DD-r²SCAN against HSE06": {"on_each_member's_sign": {"disagree": 0}, "on_each_pair's_order": {"disagree": 0}, "mean_difference": 0.505, "mean_absolute_difference_as_percent_of_the_mean_size": 15.8, "mean_absolute_difference_in_changes_between_members_as_percent_of_their_mean_size": 3.1}, "HISS against HSE06": {"on_each_member's_sign": {"disagree": 0}, "on_each_pair's_order": {"disagree": 0}, "mean_difference": 0.62, "mean_absolute_difference_as_percent_of_the_mean_size": 19.4, "mean_absolute_difference_in_changes_between_members_as_percent_of_their_mean_size": 8.7}, "r²SCAN against HSE06": {"on_each_member's_sign": {"disagree": 0}, "on_each_pair's_order": {"disagree": 0}, "mean_difference": -0.735, "mean_absolute_difference_as_percent_of_the_mean_size": 23.0, "mean_absolute_difference_in_changes_between_members_as_percent_of_their_mean_size": 3.1}}}, {"quantity": "the mean of the two charges' relaxation energies, in eV", "methods_and_checks": ["DFT, in supercells of 120 to 224 sites, with the screened hybrid HSE06, r²SCAN with 1/ε∞ of exact exchange (DD-r²SCAN), the middle-range hybrid HISS and plain r²SCAN. Each has its own band edges and its own curves, along the line between the two charges' minima. A small v is a vacancy. These missed their lab check: 20 in HSE06, mostly in GaN, were too large by 0.17 eV on average (53% of their mean), as an offset and not a factor, though changes within a host were good to 28%."], "members": [{"member": "(-1/-2)", "note": "-1 is never the stable charge. HSE06's, DD-r²SCAN's and r²SCAN's rest on an extended curve.", "HSE06": 1.41, "DD-r²SCAN": 1.48, "HISS": 1.57}, {"member": "(-2/-3)", "note": "-3 is never the stable charge. Its own record has further notes. HSE06's, DD-r²SCAN's, HISS's and r²SCAN's rest on an extended curve.", "HSE06": 1.28, "DD-r²SCAN": 1.38, "HISS": 1.48, "r²SCAN": 1.15}]}, {"quantity": "the classical barrier to capturing an electron, in eV, where the level is in the gap and the curves give one under 2.5", "methods_and_checks": ["DFT, in supercells of 120 to 224 sites, with the screened hybrid HSE06, r²SCAN with 1/ε∞ of exact exchange (DD-r²SCAN), the middle-range hybrid HISS and plain r²SCAN. Each has its own band edges and its own curves, along the line between the two charges' minima. A small v is a vacancy. These missed their lab check: half of 16 in HSE06 were 0.12 to 2.3 eV where the measured activation energy is under 0.09, so a high one doesn't show that the real capture is slow."], "members": [{"member": "(-1/-2)", "note": "-1 is never the stable charge."}, {"member": "(-2/-3)", "note": "-3 is never the stable charge. Its own record has further notes. DD-r²SCAN's and r²SCAN's rest on an extended curve.", "DD-r²SCAN": 0.06}]}, {"quantity": "the classical barrier to capturing a hole, in eV, where the level is in the gap and the curves give one under 2.5", "methods_and_checks": ["DFT, in supercells of 120 to 224 sites, with the screened hybrid HSE06, r²SCAN with 1/ε∞ of exact exchange (DD-r²SCAN), the middle-range hybrid HISS and plain r²SCAN. Each has its own band edges and its own curves, along the line between the two charges' minima. A small v is a vacancy. These missed their lab check: half of 16 in HSE06 were 0.12 to 2.3 eV where the measured activation energy is under 0.09, so a high one doesn't show that the real capture is slow."], "members": [{"member": "(-1/-2)", "note": "-1 is never the stable charge. HSE06's, DD-r²SCAN's, HISS's and r²SCAN's rest on an extended curve.", "HSE06": 0.0, "DD-r²SCAN": 0.02, "HISS": 0.01, "r²SCAN": 0.06}, {"member": "(-2/-3)", "note": "-3 is never the stable charge. Its own record has further notes. HSE06's is over 2.5."}]}]}